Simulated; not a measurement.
{"formula": "AgCuPtO4", "space_group": "C2/m", "property": "lattice thermal conductivity", "of": {"temperature_K": 300}, "method": {"name": "the phonons' Boltzmann equation with three-phonon, four-phonon and isotope scattering but none by electrons or spins, and wave-like tunnelling between branches, on forces from r²SCAN", "program": "The DFT code, phono3py 4.13 and FourPhonon 1.3, with our own scripts for the force constants", "known_error": "In our test on six metals, against the lattice's part in published calculations that have the electrons' scattering, three came within 15% and three were about 2 to 4 times too high, and four carbides and nitrides that we checked for their high values were 4 to 9 times too high."}, "notes": ["The crystal is taken as perfectly ordered, and any mixing of its elements on one kind of site, as in a solid solution, would usually lower the conductivity, and greatly if their masses differ widely.", "The conductivity is a mean over directions, for the perfect lattice as it is at 0 K, whether or not that survives to this temperature.", "The force constants were fitted to the forces in 50 randomly displaced supercells, without the long-range forces of Born charges, which need a gap.", "The forces are those of the antiferromagnetic state that was calculated, at 0 K. Heat that the spins carry is left out, and so is their scattering of phonons. That scattering would lower the lattice's part, above all where the spins are disordered.", "In r²SCAN the crystal has no gap, or one of under 0.1 eV. Heat that electrons carry, which is most of a good metal's, is left out, and so is their scattering of phonons. In our test, InAs, InSb and black phosphorus, whose calculated gaps are under 0.1 eV, came within 13% of their measured conductivities. Cu, TiC and θ-TaN came within 15% of the lattice's part in published calculations that have that scattering, but W was 4 times as high. Al was about 2 to 3.5 times as high as published even without it. TiN, HfN, TaC and NbC, which were checked for their high values, were 4 to 9 times as high as published lattice parts.", "The strongest bonds set the cubic forces' share, which says little of a loosely held atom.", "The carriers' medians are weighted by the heat that each mode carries, and that of the free path needn't be the product of the other two. These medians follow whichever modes still carry the heat, so more scattering can raise them.", "The carriers' speed along a direction is only its part that way, and the figures that name no direction are of the mean.", "Branches are counted from the lowest at each wavevector.", "The phonons' mesh has 630 wavevectors, and a listed mode's share of the heat is that of all its equivalent wavevectors together. The modes nearest Γ also stand for the longer waves that the mesh misses, so their shares, and those of the lowest frequencies, depend on the mesh.", "Tunnelling between branches is in the conductivity, and is left out of the shares of the heat and of the medians.", "The heat capacity and the diffusivity too are the vibrations' alone.", "The supercells' electrons are smeared by 0.2 eV, which weakens any anomaly that comes from the Fermi surface.", "Wavevectors q are in the reciprocal axes of the conventional cell.", "The values leave out spin–orbit coupling.", "The remaining notes are on the crystal's structure and ground state.", "r²SCAN binds monovalent Cu in oxides too weakly against divalent Cu and the metal, by about 0.1 eV for each Cu atom in our test against measurement. So it makes Cu₂O unstable against CuO and Cu, though the real one is stable.", "Without a U, r²SCAN can turn an insulating oxide or halide with moments into a metal.", "r²SCAN can give a metal moments that are too large, or that the real one lacks, and can choose the wrong order."], "caution": "The crystal's structure or ground state is in some doubt; see the notes after the results.", "structure": {"cell": {"a": 10.533, "b": 6.314, "c": 5.823, "beta": 119.67}, "sites": [["Ag", "4i", 0.4107, 0, 0.6207], ["Cu", "2a", 0, 0, 0], ["Cu", "2c", 0, 0, 0.5], ["Pt", "4e", 0.25, 0.25, 0], ["O", "4i", 0.2229, 0, 0.1932], ["O", "4i", 0.274, 0, 0.8089], ["O", "8j", 0.0341, 0.2, 0.7651]], "relaxed_in": "r²SCAN", "starting_structure": "a calculated one from the Alexandria database"}, "values": {"conductivity_W_per_m_K": 5.8, "conductivity_by_axis_W_per_m_K": {"a": 4.5, "b": 8.7, "c": 3.9}, "principal_conductivities_W_per_m_K": [3.9, 5.0, 8.7], "isotopically_pure_conductivity_W_per_m_K": 5.9, "conductivity_in_100_nm_grains_W_per_m_K": 4.2, "conductivity_by_axis_within_one_100_nm_grain_W_per_m_K": {"a": 3.1, "b": 6.3, "c": 2.9}, "frequency_below_which_heat_is_carried_in_100_nm_grains_cm-1": {"50%": 66, "90%": 251}, "percent_of_heat_by_the_lowest_three_branches_in_100_nm_grains": 58, "lattice_thermal_diffusivity_mm2_per_s": 2.2, "isochoric_heat_capacity_MJ_per_m3_K": 2.69, "heat_carriers": {"median_free_path_nm": 29, "median_speed_km_per_s": 2.2, "median_lifetime_ps": 12, "percent_of_heat_capacity_that_carries_half_the_heat": 1.5}, "heat_carriers_along_the_best_direction": {"median_speed_km_per_s": 2.1, "median_lifetime_ps": 10, "percent_of_heat_capacity_that_carries_half_the_heat": 1.2}, "heat_carriers_along_the_worst_direction": {"median_speed_km_per_s": 1.4, "median_lifetime_ps": 10, "percent_of_heat_capacity_that_carries_half_the_heat": 0.96}, "frequency_below_which_heat_is_carried_cm-1": {"50%": 54, "90%": 201}, "percent_of_heat_by_frequency_cm-1": {"0 to 50": 43, "50 to 100": 30, "100 to 150": 8, "150 to 200": 9, "200 to 250": 3, "250 to 300": 2, "300 to 350": 1, "over 350": 4}, "percent_of_heat_by_branch": {"1": 22, "2": 25, "3": 22, "4": 3, "5": 1, "6": 1, "7 to 42": 26}, "modes_that_carry_the_most_heat": [{"branch": 3, "at": "q = (0, 1/7, 0)", "equivalent_wavevectors": 2, "frequency_cm-1": 43, "speed_km_per_s": 5.4, "lifetime_ps": 32, "percent_of_heat": 2.7}, {"branch": 3, "at": "q = (0, 1/7, 1/9)", "equivalent_wavevectors": 4, "frequency_cm-1": 51, "speed_km_per_s": 4.9, "lifetime_ps": 21, "percent_of_heat": 2.2}, {"branch": 3, "at": "q = (1/5, 0, 0)", "equivalent_wavevectors": 2, "frequency_cm-1": 32, "speed_km_per_s": 4.3, "lifetime_ps": 49, "percent_of_heat": 2.2}, {"branch": 3, "at": "q = (1/5, 1/7, −1/9)", "equivalent_wavevectors": 4, "frequency_cm-1": 50, "speed_km_per_s": 4.7, "lifetime_ps": 22, "percent_of_heat": 2.1}, {"branch": 3, "at": "q = (1/5, 1/7, 0)", "equivalent_wavevectors": 4, "frequency_cm-1": 54, "speed_km_per_s": 5.0, "lifetime_ps": 20, "percent_of_heat": 2.1}, {"branch": 3, "at": "q = (0, 0, 1/9)", "equivalent_wavevectors": 2, "frequency_cm-1": 33, "speed_km_per_s": 4.4, "lifetime_ps": 37, "percent_of_heat": 1.7}, {"branch": 2, "at": "q = (0, 1/7, 0)", "equivalent_wavevectors": 2, "frequency_cm-1": 18, "speed_km_per_s": 2.5, "lifetime_ps": 100, "percent_of_heat": 1.7}, {"branch": 2, "at": "q = (1/5, 0, 0)", "equivalent_wavevectors": 2, "frequency_cm-1": 18, "speed_km_per_s": 2.4, "lifetime_ps": 120, "percent_of_heat": 1.7}], "heat_capacity_weighted_anharmonic_linewidth_percent_of_frequency": 1.7, "cubic_forces_at_classical_thermal_displacements_percent_of_harmonic": 15, "four_phonon_percent_of_heat_carrying_phonons_scattering": 6, "tunnelling_percent_of_conductivity": 5}, "ground_state": {"method": "r²SCAN", "program": "dft", "energy_above_hull_meV_per_atom": 12, "magnetic_order": "antiferromagnetic"}, "notes_on_the_results": {"notes": ["The direction of the lowest principal value lies 13° from c.", "The conductivity would be 6% higher without four-phonon scattering, and 1% lower in the relaxation-time approximation.", "Our own correction for the longest sound waves, which phono3py's mesh samples poorly, gives 11% of the conductivity.", "The grains' walls are taken to scatter every phonon. The conductivity in grains includes 0.28 W/(m K) of tunnelling, which was calculated again with the walls' scattering added to the modes' widths. The values by axis within one grain include tunnelling.", "Tunnelling isn't calculated again for the mean values without four-phonon scattering and with one isotope of each element, but is held at 0.28 W/(m K).", "By the fitted force constants, the lowest optical mode at Γ is 98 cm⁻¹, with 98% of its kinetic energy on Ag; and the lowest mode of the waves that double the cell, at q = (1, 0, 1/2), is 35 cm⁻¹, with 51% of its kinetic energy on Pt, 27% on Ag and 15% on O. Under 40 cm⁻¹ the fit can be off by tens of cm⁻¹, and can hide a weak instability. A mode can be low because its atoms are heavy, so these shares needn't show which atom is held most loosely.", "A separate calculation of its harmonic spectrum, by frozen waves, found no imaginary mode at its own wavevectors.", "The remaining notes are on the crystal's structure and ground state.", "The crystal's relaxation began in space group Imma with 14 atoms in the primitive cell, and didn't keep that symmetry.", "Against the structure on which the magnetic orders were first compared, the lowest one's relaxation strains the crystal by up to 3.4% and shifts atoms by up to 0.24 Å."]}, "run_times": {"this_property": ["Drawing of randomly displaced supercells: 2 s on 4 vCPUs (AMD EPYC).", "r²SCAN single point, 54 runs (spin-polarised): from 2.1 min (112 atoms, 12 k-points) to 19 min (140 atoms, 48 k-points) on 16 vCPUs (AMD EPYC), summing to 5.9 h.", "phono3py and FourPhonon, phonon Boltzmann transport with three-phonon scattering and randomly sampled four-phonon processes, after a fit of force constants to given forces (14 atoms, 630 three-phonon q-points): 6.6 min on 16 vCPUs (AMD EPYC).", "Together these used 96 vCPU-hours."]}}